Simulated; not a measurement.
{"formula": "KCoMnCl6", "space_group": "P1", "property": "magnetic ground state among collinear orders", "method": {"name": "r²SCAN+U+rVV10 (U = 2.3 eV on Co and 1.7 eV on Mn)", "program": "dft", "known_error": "On oxides and halides with a U in our tests, it told rightly whether a magnet has a net moment or is an antiferromagnet in 158 of 184, missed measured ordered moments by 0.3 μB on average, and gave an order to 10 of 11 that really have none. Its competing phases and elements may have used any of our builds. Put on one zero, their energies agreed within 0.13 meV per atom in nine of ten, but about one magnetic run in fifty ended in another state."}, "notes": ["The moments are spins alone, and a site's is that within a sphere whose radius is about 0.4 of its atom's shortest bond.", "A label such as Cl5 counts that element's sites, in the structure's order.", "In our tests on five chlorides and bromides, the gap in r²SCAN with a U was up to 1.5 eV too narrow."], "caution": "Some of these results are doubtful; see the notes after them.", "structure": {"cell": {"a": 6.194, "b": 6.185, "c": 6.812, "alpha": 91.07, "beta": 91.62, "gamma": 117.1}, "sites": [["K", "1a", 0, 0, 0], ["Co", "1a", 0.3315, 0.6777, 0.4976], ["Mn", "1a", 0.6732, 0.3295, 0.5011], ["Cl", "1a", 0.0057, 0.622, 0.2807], ["Cl", "1a", 0.3719, 0.9932, 0.7179], ["Cl", "1a", 0.3811, 0.3603, 0.3001], ["Cl", "1a", 0.6389, 0.6195, 0.7009], ["Cl", "1a", 0.6432, -0.0007, 0.3094], ["Cl", "1a", 1.0012, 0.3638, 0.6939]], "relaxed_in": "r²SCAN+U+rVV10 (U = 2.3 eV on Co and 1.7 eV on Mn)", "starting_structure": "a calculated one from the Alexandria database"}, "values": {"magnetic_order": "antiferromagnetic", "kind_of_order_is_decided_in_this_method": true, "net_moment_μB_per_formula_unit": 0.0, "site_moments_μB": {"Co": [2.65, -2.65], "Mn": [3.8, -3.8], "Cl5": [0.07, -0.07], "Cl6": [0.07, -0.07]}, "list_of_orders": [{"order": "the ground state's order (spins opposed in all of the Co–Mn pairs at 3.61 Å, half at 3.64 Å and none of the Co–Co pairs at 6.81 Å)", "energy_meV_per_magnetic_atom": -1.5}, {"order": "spins opposed in all of the Co–Mn pairs at 3.61 Å, half at 3.64 Å and all of the Co–Co pairs at 6.81 Å", "energy_meV_per_magnetic_atom": -1.4}, {"order": "spins opposed in all of the Co–Mn pairs at 3.61 Å, none at 3.64 Å and none of the Co–Co pairs at 6.81 Å", "energy_meV_per_magnetic_atom": -1.2}, {"order": "parallel spins", "energy_meV_per_magnetic_atom": 0}, {"order": "Co opposed to Mn (spins opposed in all of the Co–Mn pairs at 3.61 Å, all at 3.64 Å and none of the Co–Co pairs at 6.81 Å)", "energy_meV_per_magnetic_atom": 1.9}]}, "ground_state": {"method": "r²SCAN+U+rVV10", "program": "dft", "energy_above_hull_meV_per_atom": 42}, "notes_on_the_results": {"notes": ["By their coarse meshes of k-points, the list's energies can be several meV off.", "The crystal's structure is within 0.1 Å of space group C2.", "Spins are opposed in all of the Co–Mn pairs at 3.60 Å and in half at 3.64 Å. The spins form alternating (110) layers, 3.2 Å apart.", "This is the lowest state found from 16 collinear starts. The list's distances and energies, per Co or Mn atom, are from rougher runs with fewer k-points, on the structure relaxed from parallel spins. With the two compared states relaxed and with the full k-points, this state lies 1.6 meV per Co or Mn atom below parallel spins. The list leaves out further states, from −1.2 up.", "The electrons with a U may settle in several states, and this is the lowest that a search found in this cell."]}}